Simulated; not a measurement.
{"formula": "VMn2Si6", "space_group": "C222", "property": "magnetic ground state among collinear orders", "method": {"name": "r²SCAN", "program": "dft", "known_error": "On metals of V to Ni other than oxides and halides in our tests, it told rightly whether a magnet has a net moment or is an antiferromagnet in 82 of 96, made strong magnets' net moments 14% too large on average, and gave moments to 13 of 22 that have no magnetic order. Its competing phases and elements may have used any of our builds. Put on one zero, their energies agreed within 0.13 meV per atom in nine of ten, but about one magnetic run in fifty ended in another state."}, "notes": ["The moments are spins alone, and a site's is that within a sphere whose radius is about 0.4 of its atom's shortest bond.", "Plain r²SCAN's moments in the antiferromagnetic metals that we tested were about right where the measured ones are large, but 1 to 2 μB too high where those are about 2 μB or less. Plain r²SCAN also gives moments, small or large, to many metals that have no magnetic order."], "caution": "Some of these results are doubtful; see the notes after them.", "structure": {"cell": {"a": 4.421, "b": 7.528, "c": 6.357}, "sites": [["V", "2a", 0, 0, 0], ["Mn", "4k", 0.25, 0.25, 0.667], ["Si", "4g", 0, 0.3328, 0], ["Si", "8l", 0.2491, 0.4158, 0.3346]], "relaxed_in": "r²SCAN", "starting_structure": "a calculated one from the Alexandria database"}, "values": {"magnetic_order": "antiferromagnetic", "kind_of_order_is_decided_in_this_method": true, "net_moment_μB_per_formula_unit": 0.0, "site_moments_μB": {"Mn": [1.18, -1.18]}, "list_of_orders": [{"order": "the ground state's order (spins opposed in none of the Mn–Mn pairs at 3.05 Å, all at 4.31 Å, all at 4.36 Å and all at 4.78 Å)", "energy_meV_per_magnetic_atom": -17.6}, {"order": "spins opposed in none of the Mn–Mn pairs at 3.05 Å, all at 4.31 Å, all at 4.36 Å and none at 4.78 Å", "energy_meV_per_magnetic_atom": -11.0}, {"order": "parallel spins on Mn with V opposed (0.8 μB on Mn)", "energy_meV_per_magnetic_atom": 0}, {"order": "spins opposed in none of the Mn–Mn pairs at 3.05 Å, none at 4.31 Å, none at 4.36 Å and all at 4.78 Å (0.9 μB on Mn)", "energy_meV_per_magnetic_atom": 16.8}, {"order": "spins opposed in all of the Mn–Mn pairs at 3.05 Å, all at 4.31 Å, none at 4.36 Å and none at 4.78 Å (0.9 μB on Mn)", "energy_meV_per_magnetic_atom": 70}]}, "ground_state": {"method": "r²SCAN", "program": "dft", "energy_above_hull_meV_per_atom": 57}, "notes_on_the_results": {"notes": ["By their coarse meshes of k-points, the list's energies can be several meV off.", "Spins are parallel out to 3.07 Å, and opposed in all of the Mn–Mn pairs at 4.32 Å and in all at 4.37 Å.", "This is the lowest state found from 16 collinear starts. The list's distances and energies, per Mn, are from rougher runs with fewer k-points, on the structure relaxed from parallel spins. With the two compared states relaxed and with the full k-points, this state lies 19.2 meV per Mn below the state whose large Mn spins are parallel. The list leaves out further states, from +33 up."]}}